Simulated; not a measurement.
{"formula": "LaCuO3", "space_group": "Pbcm", "property": "orbital make-up of the electronic states", "method": {"name": "r²SCAN, with Löwdin's projections of the states", "program": "our DFT code", "known_error": "In our tests on 61 crystals, our DFT code and VASP agreed within 0.05 eV on a centre and 1 point on a share nine times in ten, but another choice of orbitals often changes a share by 10 to 60% of itself, and typically moves a centre by 0.1 eV, or by 0.3 for an early metal's d and 0.7 for a metal's p."}, "notes": ["Our DFT code projects the states on free atoms' orbitals, made orthogonal by Löwdin's method, and our own script averages over energy, so counts and shares are approximate.", "A shell's centre is the mean energy of the middle 80% of its filled states, over all its element's atoms, and its marks are the means around their 10% and 90% points. Its count includes its share of the bonds, so a formally empty shell has one too.", "What a shell has below the lowest energy that is counted, as in the 2s bands of N, O and F, is left out, so its count can be short.", "Energies are from the valence-band top, and states are counted down to −12 eV. A shell may have gaps between its marks, so its centre is a mean and needn't be a level. Weight in a distant band can pull a mark far out, and the centre too.", "The shares of the highest filled and the lowest empty state are means over any states that are degenerate with them. Those within 0.3 eV can differ, since a flatter band nearby can outweigh that state.", "The rest of the states lies in shells that aren't named, such as most elements' outer s, or in no orbital, as between the atoms. Most metals' empty p shells aren't projected on, so their neighbours' counts and shares take in part of that weight.", "The d shell of La is wide enough to take in part of the neighbours' states, so its weight in the filled states can be too high.", "The f shell of La is empty in the free atom, so its count is mixed in from other states, and its weight in the filled states depends much on the projection.", "The remaining notes are on the crystal's structure and ground state.", "In our tests on oxides and fluorides of Cu or Ag that is beyond divalent, the gap in r²SCAN was typically 45 to 65% narrower than HSE06's, which may itself be too wide."], "values": {"filled_shells": {"La 5d": {"electrons_per_atom": 1.1, "centre_eV": -2.48, "lower_mark_eV": -4.6, "upper_mark_eV": -0.7}, "La 4f": {"electrons_per_atom": 0.2, "centre_eV": -1.32, "lower_mark_eV": -3.7, "upper_mark_eV": -0.3}, "Cu 3d": {"electrons_per_atom": 9.0, "centre_eV": -3.03, "lower_mark_eV": -4.9, "upper_mark_eV": -1.0}, "O 2p": {"electrons_per_atom": 4.8, "centre_eV": -2.06, "lower_mark_eV": -4.7, "upper_mark_eV": -0.4}}, "shares_within_0.3_eV_of_the_valence_band_top_percent": {"O 2p": 82, "Cu 3d": 11, "La 4f": 2, "La 5d": 1, "the rest": 3}, "shares_within_0.3_eV_of_the_conduction_band_bottom_percent": {"O 2p": 53, "Cu 3d": 36, "La 5d": 3, "La 4f": 1, "the rest": 6}, "shares_of_the_highest_filled_state_percent": {"O 2p": 88, "Cu 3d": 7, "La 4f": 1, "the rest": 3}, "shares_of_the_lowest_empty_state_percent": {"O 2p": 48, "Cu 3d": 38, "La 5d": 5, "La 4f": 2, "the rest": 7}}, "structure": {"cell": {"a": 4.028, "b": 12.725, "c": 5.422}, "sites": [["La", "4d", 0.2406, 0.0858, 0.25], ["Cu", "4d", 0.4008, 0.826, 0.25], ["O", "4c", 0.3856, 0.25, 0], ["O", "8e", 0.2464, 0.5848, 0.5175]], "relaxed_in": "r²SCAN", "starting_structure": "a calculated one from the Alexandria database"}, "ground_state": {"method": "r²SCAN", "program": "our DFT code", "energy_above_hull_meV_per_atom": 23, "magnetic_order": "none"}, "notes_on_the_results": {"notes": ["The remaining notes are on the crystal's structure and ground state.", "The crystal lies 23 meV per atom above another structure of this formula, a measured one (COD 1551940) in space group R-3c."]}, "run_times": {"this_property": ["Our DFT code, r²SCAN single point with density of states (20 atoms, 90 k-points, 700-point k-mesh for the density of states): 32 s on 16 vCPUs (AMD EPYC)."]}}